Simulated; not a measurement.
{"formula": "Sr2RuN3", "space_group": "C2/c", "property": "electric field gradients and quadrupole couplings", "method": {"name": "r²SCAN", "program": "dft", "known_error": "In our tests on 74 crystals, 83 quadrupole couplings of various elements lay typically 10% from the measured ones, and within 25% four times in five, though small ones can be far off."}, "notes": ["The gradients are for atoms at rest. Vzz is the tensor's principal value of largest size. A coupling is the size of eQVzz/h, for the isotope's tabulated quadrupole moment Q (Stone, IAEA, INDC(NDS)-0833, 2021). A site's number counts its element's sites in the structure's order."], "caution": "Some of these results are doubtful; see the notes after them.", "values": {"sites": {"Sr1": {"Vzz_1e21_V_per_m2": -2.2, "asymmetry": 0.19, "isotope": "87Sr", "quadrupole_coupling_size_MHz": 16.2, "highest_NQR_line_MHz": 2.69}, "Sr2": {"Vzz_1e21_V_per_m2": -3.99, "asymmetry": 0.77, "isotope": "87Sr", "quadrupole_coupling_size_MHz": 29.4, "highest_NQR_line_MHz": 4.66}, "Ru": {"Vzz_1e21_V_per_m2": 9.44, "asymmetry": 0.7, "isotope": "101Ru", "quadrupole_coupling_size_MHz": 105, "highest_NQR_line_MHz": 29.2}, "N1": {"Vzz_1e21_V_per_m2": 2.13, "asymmetry": 0.55, "Vzz_axis": "at 19° to its shortest bond (to Ru)", "isotope": "14N", "quadrupole_coupling_size_MHz": 1.05, "highest_NQR_line_MHz": 0.935}, "N2": {"Vzz_1e21_V_per_m2": -2.85, "asymmetry": 0.02, "Vzz_axis": "at 84° to its shortest bond (to Ru)", "isotope": "14N", "quadrupole_coupling_size_MHz": 1.41, "highest_NQR_line_MHz": 1.06}, "N3": {"Vzz_1e21_V_per_m2": -2.39, "asymmetry": 0.55, "Vzz_axis": "at 66° to its shortest bond (to Ru)", "isotope": "14N", "quadrupole_coupling_size_MHz": 1.18, "highest_NQR_line_MHz": 1.05}, "N4": {"Vzz_1e21_V_per_m2": -2.93, "asymmetry": 0.68, "Vzz_axis": "at 88° to its shortest bond (to Ru)", "isotope": "14N", "quadrupole_coupling_size_MHz": 1.45, "highest_NQR_line_MHz": 1.33}}}, "structure": {"cell": {"a": 5.525, "b": 11.149, "c": 12.483, "beta": 94.31}, "sites": [["Sr", "8f", 0.2207, 0.2018, 0.3571], ["Sr", "8f", 0.238, 0.1072, 0.9258], ["Ru", "8f", 0.2303, 0.4965, 0.8322], ["N", "4e", 0, 0.0022, 0.25], ["N", "4e", 0, 0.3972, 0.25], ["N", "8f", 0.1982, 0.3376, 0.8685], ["N", "8f", 0.2501, 0.0948, 0.5439]], "relaxed_in": "r²SCAN", "starting_structure": "a calculated one from the Materials Project"}, "ground_state": {"method": "r²SCAN", "program": "dft", "energy_above_hull_meV_per_atom": 56, "magnetic_order": "none"}, "notes_on_the_results": {"notes": ["By Löwdin's projections, N2's p orbital along the axis of Vzz holds 1.44 electrons, and the two across it 1.30 each on average; N3's p orbital along the axis of Vzz holds 1.43 electrons, and the two across it 1.31 each on average; N4's p orbital along the axis of Vzz holds 1.45 electrons, and the two across it 1.31 each on average. These counts move charge from anions to cations, so they compare only between sites with like neighbours, and to about 0.03 electron. In our tests an imbalance of under 0.2 electron followed the gradient poorly.", "At Sr1, Sr2 and Ru, a coarser mesh of k-points may change the gradient by up to a quarter, or by 0.04 × 10²¹ V/m² where it is small."]}, "run_times": {"this_property": ["r²SCAN single point with electric field gradients, 2 runs (24 atoms): 14 s (240 k-points) and 28 s (576 k-points) on 16 vCPUs (AMD EPYC).", "r²SCAN single point (24 atoms, 240 k-points): 37 s on 16 vCPUs (AMD EPYC).", "Together these used 21 vCPU-minutes."]}}